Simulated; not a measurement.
{"material": "amorphous SiO₂/largely crystalline HfO₂ with an oxide layer of 75% Eu and 25% Rb", "family": "dipole layers between amorphous silica and largely crystalline hafnia", "design": {"dopant": "Rb", "codopant": "Eu", "share": 75}, "added_cations_1e14_per_cm2": {"Eu": 5.44, "Rb": 1.81}, "method": "Learned potentials made this structure. NEP89 quenched the two films, and PET-MAD relaxed them, and then, with every mass set to 25 u, melted the middle of the stack at 5000 K, held it at 3200 K for 4.5 ps, cooled it to 1400 K in 9 ps and then to 100 K, and relaxed it. r²SCAN in VASP at 420 eV (PAW, Γ point, dipole correction) then relaxed it for up to 12 steps, towards 0.12 eV/Å. Atoms tagged 0 stayed where the potentials put them, and those tagged 2 moved as one body. A threshold shift is the vacuum step of a blank, which is the same stack with a layer of HfO₂, less this stack's. The learned potential is poor for open 4f shells, so it melted Y in place of Eu, and only the DFT relaxation tells the two apart. There Eu is trivalent, with its 4f electrons held in the core, so their levels are left out of the gap. Our DFT code has no PAW file of Eu, Gd or Yb with 4f in the core, so VASP calculated these cells. The undoped ones are our DFT code's.", "check_against_measurements": "This method missed its check: for six elements, differences between mean shifts were 0.32 V off, where 0.25 was allowed and predicting no change gives 0.44. That supports a large change's direction, and not its size. The other quantities are unchecked. No measured shift was compared for Eu. No measured shift was compared for Rb.", "limits": "There is no silicon channel, gate metal or fixed charge, and the layer was put at the interface by hand. The potentials have no explicit long-range electrostatics. PET-MAD's energies favour large dipoles more than r²SCAN's do, so it probably exaggerates differences between layers. The slab's free faces can set its gap. The melt's height is fixed by an assumed volume for each oxide, which the added thickness mostly repeats.", "note": "This is one small glass. Its step scatters from glass to glass by 0.6 to 1.2 V, depending on the layer, so only the mean of many is a prediction. A state's shares are of its weight inside VASP's PAW spheres, and another division would give other shares.", "zero_of_the_shifts": "The blank only adds HfO₂ to HfO₂, which should shift nothing, yet its vacuum step lies 0.26 ± 0.05 V from that of the stack with no layer, for an unknown cause. So the zero of these shifts is unsure by about that much, and those from the blank were mostly more negative than the measured ones.", "threshold_shift_of_all_cells_V": {"mean": -0.809, "standard_error": 0.083, "cells": 127, "mean_from_the_stack_with_no_layer": -0.547}, "r2SCAN": {"vacuum_step_hafnia_less_silica_eV": -1.408, "slab_gap_eV": 4.065, "highest_filled_state_shares": {"O": 0.93, "Si": 0.0, "Hf": 0.01, "Eu": 0.05, "Rb": 0.0}, "lowest_empty_state_shares": {"O": 0.18, "Si": 0.0, "Hf": 0.55, "Eu": 0.25, "Rb": 0.01}, "threshold_shift_V": 0.457, "largest_force_left_eV_per_angstrom": 0.081, "dopants": {"Eu": {"effective_coordination_number": 5.32, "oxygen_bond_angstrom": 2.313, "share_of_its_oxygens_on_Si": 0.33, "share_of_its_oxygens_on_Hf": 0.67}, "Rb": {"effective_coordination_number": 5.53, "oxygen_bond_angstrom": 2.995, "share_of_its_oxygens_on_Si": 0.62, "share_of_its_oxygens_on_Hf": 0.54}}, "Si_O_Si_bridges": 42, "oxygens_on_one_Si": 12, "O_O_bonds": 0}, "structure_from_the_learned_potentials": {"cell_angstrom": [10.5, 10.5, 29.0], "elements": "O O O O Si O O Si O O O Si O O Si O O Si O O O O O O O O O O Si O Si O Si O O Si O Si O O O O Si O Si O O Si O O Si Si Si O O Si O O O O O Si Si O Si Si O Si Si Si O O O O O O O O O O Hf Hf Hf Hf Hf O Hf O O Hf Hf O O O O O O O O Hf O O O Hf Hf O Hf O O Hf Hf O Hf O O Hf O O O O O O Hf O O Hf Hf Hf O O Hf Hf Hf O Hf O O O O O O O O O O O Eu Eu O O Eu Rb O Eu O O Eu O O Rb O Eu", "tags": "010000101011000010001100101101100111011101101010101010001111111000110110212121212221211122121222221122121221111222212111122112112111222211111221111111111111111111", "positions_angstrom": [[1.927, 1.31, 7.409], [2.053, 10.418, 16.215], [3.949, 4.829, 5.638], [0.362, 1.265, 5.288], [1.901, 1.433, 5.776], [4.692, 8.739, 5.153], [7.57, 8.256, 14.29], [2.369, 4.428, 5.767], [9.604, 0.335, 10.828], [0.579, 6.617, 7.211], [10.244, 8.467, 9.833], [6.425, 8.57, 15.351], [9.398, 4.539, 6.989], [5.057, 4.369, 7.838], [8.849, 8.543, 5.833], [2.846, 0.21, 5.261], [10.113, 3.68, 14.007], [0.757, 1.27, 8.525], [10.086, 7.746, 5.112], [2.122, 8.178, 5.632], [6.982, 1.186, 10.647], [8.869, 7.485, 12.242], [7.41, 8.107, 5.2], [7.438, 3.297, 8.214], [5.663, 4.343, 10.29], [5.612, 6.641, 6.447], [4.79, 7.834, 9.243], [4.227, 8.726, 11.78], [5.364, 5.053, 6.407], [7.686, 9.862, 12.259], [4.248, 4.591, 11.135], [6.166, 9.104, 7.272], [8.04, 3.655, 6.737], [2.89, 4.138, 10.321], [0.399, 5.029, 9.333], [8.849, 8.2, 9.032], [9.86, 1.13, 7.721], [1.051, 3.665, 13.245], [4.316, 1.199, 11.403], [0.856, 2.524, 9.521], [2.357, 2.89, 5.214], [7.846, 9.386, 9.569], [7.847, 6.603, 11.214], [6.804, 4.389, 5.926], [1.26, 3.932, 10.211], [1.598, 4.3, 7.223], [6.394, 7.317, 11.344], [5.981, 8.136, 5.964], [5.193, 2.171, 9.043], [1.528, 5.65, 5.013], [5.371, 1.122, 10.232], [9.491, 1.085, 6.133], [5.947, 3.568, 8.874], [8.904, 10.156, 5.682], [3.611, 9.394, 7.459], [0.962, 7.053, 5.694], [4.505, 4.012, 12.6], [1.196, 10.457, 9.302], [8.304, 6.791, 9.65], [1.869, 2.262, 13.39], [7.953, 5.177, 11.887], [8.03, 10.449, 10.781], [4.881, 7.591, 10.841], [8.875, 8.168, 7.407], [4.966, 9.235, 8.35], [0.256, 5.11, 7.727], [4.052, 6.24, 11.341], [8.582, 8.834, 13.152], [3.306, 9.262, 5.86], [0.377, 9.814, 10.516], [5.207, 10.232, 9.511], [8.444, 2.309, 5.913], [2.521, 6.605, 23.925], [2.454, 0.114, 20.322], [2.516, 1.356, 23.928], [4.405, 5.17, 15.375], [6.018, 9.045, 23.984], [2.302, 2.6, 18.959], [4.266, 1.395, 21.974], [5.902, 10.39, 20.047], [9.519, 5.234, 22.454], [4.269, 2.648, 23.558], [0.77, 7.897, 23.555], [6.079, 5.682, 16.566], [7.767, 7.898, 23.555], [9.831, 8.941, 16.727], [3.952, 9.501, 19.764], [0.349, 8.364, 19.26], [7.768, 1.398, 21.973], [0.769, 2.647, 23.556], [0.774, 1.809, 19.927], [2.519, 9.046, 23.987], [4.231, 0.767, 13.97], [0.77, 4.119, 22.167], [0.765, 1.397, 21.972], [2.519, 3.797, 23.985], [9.517, 6.602, 23.926], [7.766, 6.648, 21.971], [2.761, 9.111, 14.052], [3.194, 10.296, 12.453], [6.017, 6.604, 23.926], [9.519, 3.793, 23.979], [2.943, 7.776, 19.705], [2.521, 10.484, 22.459], [6.505, 9.466, 18.228], [6.018, 1.355, 23.928], [6.018, 5.234, 22.455], [7.931, 0.408, 18.165], [9.713, 2.962, 19.832], [4.271, 6.229, 19.809], [2.237, 1.788, 17.185], [7.768, 9.371, 22.168], [6.019, 10.484, 22.458], [9.519, 9.042, 23.979], [6.019, 3.796, 23.982], [9.764, 9.792, 18.518], [4.266, 6.645, 21.969], [8.161, 8.294, 18.821], [5.682, 7.785, 19.471], [4.25, 5.578, 17.888], [6.034, 5.307, 20.367], [4.268, 4.119, 22.168], [4.268, 7.896, 23.556], [6.721, 7.607, 16.654], [4.037, 1.63, 16.371], [7.769, 2.648, 23.556], [3.966, 10.168, 15.616], [7.565, 6.59, 19.819], [4.269, 9.369, 22.169], [1.402, 9.712, 11.723], [0.948, 6.621, 19.819], [2.55, 5.385, 16.704], [9.52, 10.484, 22.456], [0.772, 9.37, 22.169], [2.519, 5.234, 22.455], [7.768, 4.12, 22.167], [9.499, 5.957, 20.158], [7.368, 5.071, 15.274], [7.483, 5.553, 18.072], [4.42, 9.679, 17.843], [0.434, 0.94, 18.09], [9.519, 1.352, 23.928], [0.768, 6.645, 21.971], [10.064, 6.752, 15.165], [6.309, 10.021, 16.055], [2.102, 4.844, 13.744], [3.641, 3.013, 14.38], [9.386, 6.812, 17.126], [2.056, 3.494, 16.178], [2.338, 6.982, 15.619], [3.547, 6.689, 13.841], [9.285, 1.292, 15.434], [0.647, 4.016, 11.689], [7.987, 1.82, 19.85], [2.518, 5.33, 20.35], [4.957, 8.188, 14.851], [0.856, 8.679, 15.155], [9.57, 0.314, 20.348], [0.949, 5.92, 17.881], [6.996, 2.809, 12.83], [9.858, 9.506, 13.784], [8.972, 5.492, 13.842]]}, "structure_after_r2SCAN": {"cell_angstrom": [10.5, 10.5, 29.0], "elements": "O O O O Si O O Si O O O Si O O Si O O Si O O O O O O O O O O Si O Si O Si O O Si O Si O O O O Si O Si O O Si O O Si Si Si O O Si O O O O O Si Si O Si Si O Si Si Si O O O O O O O O O O Hf Hf Hf Hf Hf O Hf O O Hf Hf O O O O O O O O Hf O O O Hf Hf O Hf O O Hf Hf O Hf O O Hf O O O O O O Hf O O Hf Hf Hf O O Hf Hf Hf O Hf O O O O O O O O O O O Eu Eu O O Eu Rb O Eu O O Eu O O Rb O Eu", "tags": "010000101011000010001100101101100111011101101010101010001111111000110110212121212221211122121222221122121221111222212111122112112111222211111221111111111111111111", "positions_angstrom": [[1.927, 1.31, 7.409], [2.029, 10.124, 16.272], [3.949, 4.829, 5.638], [0.362, 1.265, 5.288], [1.901, 1.433, 5.776], [4.692, 8.739, 5.153], [7.49, 8.019, 14.312], [2.369, 4.428, 5.767], [9.563, 0.221, 10.916], [0.579, 6.617, 7.211], [10.239, 8.422, 9.815], [6.362, 8.257, 15.422], [9.398, 4.539, 6.989], [5.057, 4.369, 7.838], [8.849, 8.543, 5.833], [2.846, 0.21, 5.261], [9.974, 3.379, 13.956], [0.757, 1.27, 8.525], [10.086, 7.746, 5.112], [2.122, 8.178, 5.632], [6.952, 1.09, 10.704], [8.815, 7.352, 12.232], [7.41, 8.107, 5.2], [7.438, 3.297, 8.214], [5.608, 4.294, 10.319], [5.612, 6.641, 6.447], [4.833, 7.816, 9.209], [4.295, 8.728, 11.721], [5.364, 5.053, 6.407], [7.605, 9.716, 12.304], [4.184, 4.593, 11.119], [6.166, 9.104, 7.272], [8.04, 3.655, 6.737], [2.851, 4.084, 10.318], [0.397, 5.024, 9.34], [8.835, 8.148, 9.033], [9.86, 1.13, 7.721], [0.945, 3.429, 13.262], [4.312, 1.178, 11.496], [0.812, 2.517, 9.522], [2.357, 2.89, 5.214], [7.811, 9.301, 9.61], [7.835, 6.472, 11.174], [6.804, 4.389, 5.926], [1.218, 3.908, 10.228], [1.598, 4.3, 7.223], [6.369, 7.16, 11.312], [5.981, 8.136, 5.964], [5.214, 2.143, 9.087], [1.528, 5.65, 5.013], [5.338, 1.087, 10.288], [9.491, 1.085, 6.133], [5.936, 3.55, 8.883], [8.904, 10.156, 5.682], [3.611, 9.394, 7.459], [0.962, 7.053, 5.694], [4.358, 4.164, 12.665], [1.152, 10.462, 9.333], [8.31, 6.714, 9.618], [1.792, 2.03, 13.326], [7.943, 5.03, 11.816], [7.987, 10.341, 10.846], [4.883, 7.548, 10.804], [8.875, 8.168, 7.407], [4.966, 9.235, 8.35], [0.256, 5.11, 7.727], [3.964, 6.239, 11.239], [8.486, 8.657, 13.178], [3.306, 9.262, 5.86], [0.359, 9.757, 10.533], [5.117, 10.233, 9.52], [8.444, 2.309, 5.913], [2.41, 6.232, 24.013], [2.342, -0.281, 20.43], [2.406, 0.982, 24.016], [4.318, 4.822, 15.485], [5.907, 8.672, 24.072], [2.259, 2.183, 19.087], [4.155, 1.022, 22.062], [5.784, 10.002, 20.148], [9.408, 4.861, 22.541], [4.158, 2.275, 23.646], [0.659, 7.524, 23.643], [5.985, 5.374, 16.676], [7.656, 7.525, 23.643], [9.667, 8.719, 16.764], [3.846, 9.119, 19.856], [0.157, 7.869, 19.109], [7.657, 1.025, 22.061], [0.658, 2.274, 23.644], [0.716, 1.393, 20.015], [2.408, 8.672, 24.075], [4.215, 0.527, 14.047], [0.659, 3.746, 22.255], [0.654, 1.023, 22.06], [2.408, 3.423, 24.073], [9.406, 6.229, 24.014], [7.655, 6.274, 22.059], [2.747, 8.913, 14.041], [3.186, 10.15, 12.493], [5.906, 6.231, 24.013], [9.408, 3.42, 24.067], [2.795, 7.41, 19.84], [2.41, 10.111, 22.546], [6.388, 9.122, 18.328], [5.907, 0.982, 24.016], [5.908, 4.861, 22.542], [7.82, 0.053, 18.265], [9.687, 2.59, 19.889], [4.154, 5.872, 19.903], [2.213, 1.438, 17.292], [7.657, 8.997, 22.256], [5.908, 10.111, 22.546], [9.408, 8.669, 24.067], [5.908, 3.423, 24.07], [9.64, 9.47, 18.584], [4.156, 6.272, 22.056], [8.017, 7.968, 18.943], [5.539, 7.429, 19.562], [4.142, 5.278, 17.972], [5.918, 4.968, 20.47], [4.157, 3.745, 22.256], [4.157, 7.523, 23.643], [6.661, 7.282, 16.714], [4.007, 1.296, 16.479], [7.658, 2.275, 23.644], [3.925, 9.871, 15.654], [7.443, 6.254, 19.922], [4.158, 8.995, 22.257], [1.411, 9.607, 11.715], [0.87, 6.247, 19.909], [2.481, 5.07, 16.742], [9.409, 10.11, 22.544], [0.662, 8.997, 22.257], [2.408, 4.86, 22.543], [7.657, 3.747, 22.254], [9.383, 5.623, 20.225], [7.209, 4.754, 15.329], [7.352, 5.235, 18.169], [4.31, 9.32, 17.944], [0.396, 0.542, 18.181], [9.408, 0.978, 24.016], [0.657, 6.272, 22.059], [10.003, 6.454, 15.29], [6.195, 9.695, 16.151], [1.939, 4.564, 13.942], [3.57, 2.746, 14.443], [9.373, 6.523, 17.332], [2.017, 3.136, 16.282], [2.32, 6.701, 15.704], [3.521, 6.311, 13.848], [9.232, 1.051, 15.504], [0.641, 3.958, 11.727], [7.856, 1.545, 19.926], [2.421, 4.963, 20.456], [4.897, 7.867, 14.912], [0.79, 8.415, 15.195], [9.491, -0.062, 20.435], [0.944, 5.507, 17.999], [6.867, 2.749, 12.844], [9.77, 9.303, 13.822], [8.854, 5.271, 13.898]]}, "run_times": ["melt and quench of 2 cells with the learned potential PET-MAD, 64 runs (162 atoms): 2,958 to 5,435 s each on 4 vCPUs (AMD EPYC, Intel Xeon).", "r²SCAN relaxation in VASP, 127 runs (162 atoms): 1,085 to 6,194 s each on 16 vCPUs (AMD EPYC, Intel Xeon).", "HSE06 single point in VASP, 4 runs (162 atoms): 1,265 to 1,934 s each on 16 vCPUs (AMD EPYC, Intel Xeon)."]}